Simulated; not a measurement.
{"formula": "ZnIr2Se4", "space_group": "Fd-3m", "property": "Seebeck coefficient against doping and temperature", "of": {"carriers": "electrons"}, "method": {"name": "Boltzmann equation at a constant relaxation time, on HSE06's bands with spin–orbit coupling, as our own script fitted them to its levels and r²SCAN's", "program": "The DFT code and BoltzTraP2 26.3.1", "known_error": "In our tests on 16 doped crystals with gaps under 1 eV in r²SCAN, it missed 66 measured coefficients by 20 μV/K in the median, and nine in ten by under 70."}, "notes": ["BoltzTraP2 interpolated the bands from 92 k-points that symmetry leaves distinct, and misses further points near the edges by about 1 meV.", "Each mass is that of one parabolic band with as many electrons and the same conductivity or Seebeck coefficient.", "While one sign of carrier conducts, the coefficient depends on how the relaxation time changes with energy, and not on its length. The second set of values has scattering in proportion to the density of states, which in doped crystals missed measurements by more, nearly always falling short, and sometimes had the wrong sign.", "Doping only moves the Fermi level in the static crystal's bands, which is crude at 10²¹ per cm³. Phonon drag and polarons are left out, and whether the crystal can be so doped or so heated isn't calculated."], "caution": "Some of these results are doubtful; see the notes after them.", "values": {"net_doping_per_cm3": [1e+18, 1e+19, 1e+20, 1e+21], "seebeck_coefficient_microvolt_per_K": {"300 K": [-508, -312, -140, -55], "600 K": [-615, -417, -230, -103], "900 K": [-687, -489, -297, -141]}, "seebeck_coefficient_with_scattering_by_density_of_states_microvolt_per_K": {"300 K": [-450, -256, -95, -8], "600 K": [-544, -347, -160, -30], "900 K": [-601, -404, -211, -58]}, "conductivity_over_relaxation_time_1e18_per_ohm_m_s": {"300 K": [0.071, 0.7, 6.6, 54], "600 K": [0.064, 0.64, 6.2, 52], "900 K": [0.058, 0.58, 5.7, 50]}, "undoped_seebeck_coefficient_microvolt_per_K": {"900 K": -663}, "undoped_seebeck_coefficient_with_scattering_by_density_of_states_microvolt_per_K": {"900 K": -863}, "undoped_conductivity_over_relaxation_time_1e18_per_ohm_m_s": {"900 K": 0.0014}, "undoped_carriers_of_each_sign_per_cm3": {"900 K": 2e+16}, "fermi_level_above_the_conduction_band_bottom_eV": {"300 K": [-0.09, -0.03, 0.06, 0.25], "600 K": [-0.24, -0.12, 0.02, 0.23], "900 K": [-0.41, -0.23, -0.04, 0.2]}, "conductivity_mass_in_electron_masses": {"300 K": [0.4, 0.4, 0.43, 0.52], "600 K": [0.44, 0.44, 0.46, 0.54], "900 K": [0.49, 0.49, 0.5, 0.57]}, "seebeck_mass_in_electron_masses": {"300 K": [1.1, 1.1, 1.2, 1.9], "600 K": [1.3, 1.3, 1.3, 1.9], "900 K": [1.5, 1.5, 1.5, 1.9]}, "highest_power_factor_over_relaxation_time_1e10_W_per_m_K2_s": {"300 K": 17, "600 K": 56, "900 K": 99}, "doping_at_that_power_factor_per_cm3": {"300 K": 1e+21, "600 K": 1e+21, "900 K": 1e+21}, "seebeck_coefficient_at_that_power_factor_microvolt_per_K": {"300 K": -55, "600 K": -103, "900 K": -141}, "with_a_coefficient_of_at_least_100_microvolt_per_K": {"highest_power_factor_over_relaxation_time_1e10_W_per_m_K2_s": {"300 K": 13}, "doping_at_that_power_factor_per_cm3": {"300 K": 1e+20}, "seebeck_coefficient_at_that_power_factor_microvolt_per_K": {"300 K": -121}}, "gap_of_these_bands_eV": 1.59}, "structure": {"origin_choice": 2, "cell": {"a": 10.5}, "sites": [["Zn", "8a", 0.125, 0.125, 0.125], ["Ir", "16d", 0.5, 0.5, 0.5], ["Se", "32e", 0.2632, 0.2632, 0.2632]], "relaxed_in": "r²SCAN", "starting_structure": "a calculated one from the Open Quantum Materials Database"}, "ground_state": {"method": "r²SCAN", "program": "dft", "energy_above_hull_meV_per_atom": 25, "magnetic_order": "none"}, "notes_on_the_results": {"notes": ["The bands are r²SCAN's, corrected by a fit to HSE06's own levels at 33 k-points. Near the edges the fit misses a point that is left out of it by about 5 meV, on average.", "The bands have a gap of 1.59 eV, against a gap of 0.90 eV in r²SCAN with spin–orbit coupling.", "Within 0.3 eV of their bottom, the conduction bands have minima at a point near k = (0.92, 0, 0) (6 valleys) and at X (3 valleys, shared by 2 bands, 0.22 eV higher). Here k is in the reciprocal axes of the conventional cell. Valleys with a barrier of under 15 meV between them count as one.", "The undoped values hang on the gap, and the coefficient above all on the assumption that electrons and holes have the same relaxation time. At 900 K they hold only for a perfect crystal, since a real one's defects can outnumber so few carriers. At 900 K the coefficient can be tens of μV/K off, since the sums count no state over 18 kT from the Fermi level. At 300 and 600 K the gap is too wide for the sums to give them.", "The highest power factor is sought among the dopings of 10¹⁷ to 10²¹ per cm³ that give the coefficient the carriers' own sign, and leave the Fermi level within 0.5 eV of the gap. At 300, 600 and 900 K it is still rising at one of those limits. At 300 K its coefficient is under 100 μV/K in size, so the carriers' own conduction of heat would leave a poor thermoelectric.", "The remaining notes are on the crystal's structure and ground state.", "At its size, the gap in r²SCAN is typically 20 to 40% too narrow, by our tests, and can be under half the real one."]}, "run_times": {"this_property": ["r²SCAN+SOC single point with band energies, 7 runs (14 atoms, 4×4×4 k-mesh): from 7 s (bands at 8 k-points) to 76 s (bands at 50 k-points) on 16 vCPUs, summing to 2.6 min.", "Gaussian-process model of a hybrid's correction to the bands, 3 runs: 1 s each on 4 vCPUs (Intel Xeon), summing to 3 s.", "HSE06+SOC single point with band energies, 5 runs (14 atoms, 16 k-points, bands at 6 k-points, light settings): 81 s to 2.1 min each on 32 vCPUs (Intel Xeon), summing to 8.4 min.", "BoltzTraP2, band interpolation and Boltzmann transport (14 atoms, 10 bands, 92 irreducible k-points): 5 s on 4 vCPUs (Intel Xeon).", "BoltzTraP2, band interpolation and search for valleys (14 atoms, 10 bands, 92 irreducible k-points): 5 s on 4 vCPUs (Intel Xeon).", "Together these used 5.2 vCPU-hours."]}}